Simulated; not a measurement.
{"formula": "ZnInGa6", "space_group": "Pmm2", "property": "optical response and colour of a metal", "method": {"name": "r²SCAN", "program": "dft", "known_error": "In our tests on 21 metals, its reflectance near 633 nm missed the measured one by 4 percentage points in the median, but by 19 to 28 in copper, TiN and AuAl₂, and in an earlier test by 38 in VN."}, "notes": ["The spectrum is that of independent particles, without local fields or spin–orbit coupling. The free electrons' damping isn't calculated, but taken as 0.1 eV. The transitions between bands are smeared by 0.1 eV, and their lifetimes, which would smooth peaks and dips, are left out.", "The lowest plasmon is taken as the first energy at which ε₁ rises through zero with an ε₂ under 2, or under 5 if that zero is sharp. The strongest peak of energy loss can lie far higher. Over 8 eV ε₁ often grazes zero, so the plasmon can be many eV wide, and another zero could have counted. Its energy hasn't been tested against measurement."], "structure": {"cell": {"a": 2.753, "b": 8.348, "c": 7.228}, "sites": [["Zn", "1a", 0, 0, 0], ["In", "1d", 0.5, 0.5, 0.3248], ["Ga", "1b", 0, 0.5, 0.9597], ["Ga", "1c", 0.5, 0, 0.3169], ["Ga", "2g", 0, 0.2297, 0.5077], ["Ga", "2h", 0.5, 0.2368, 0.8351]], "relaxed_in": "r²SCAN", "starting_structure": "a calculated one from the Alexandria database"}, "values": {"unscreened_plasma_energy_of_free_electrons_eV": 8.33, "least_unscreened_plasma_energy_over_polarisations_eV": 5.18, "polarisation_of_plasmon_and_onset": "along a", "lowest_plasmon_eV": 12.75, "interband_onset_eV": null, "reflectance_percent": {"450 nm": 73, "550 nm": 62, "633 nm": 60, "650 nm": 60}, "permittivity_at_633_nm": {"ε1": -14, "ε2": 9.7}, "dip_in_reflectance": {"wavelength_nm": 690, "reflectance_percent": 59}, "interband_ε2": {"0.5 eV": 73, "0.75 eV": 31, "1 eV": 19, "1.25 eV": 13, "1.5 eV": 10, "2 eV": 8.8, "3 eV": 24, "5 eV": 3.4}, "plasmonic_quality_−ε1/ε2_at_633_nm": 1.4, "colour_CIELAB": {"L*": 83, "a*": 1, "b*": -9, "C*": 9}, "sunlight_absorbed_by_an_opaque_piece_percent": 28, "daylight_through_a_10_nm_film_percent": 19, "width_of_hyperbolic_range_eV": 0.0, "absorption_of_a_small_sphere_in_water_um2_per_um3": {"400 to 700 nm": 5.6, "700 to 1350 nm": 5.5}, "mean_interband_ε2_from_800_to_2500_nm": 24}, "ground_state": {"method": "r²SCAN", "program": "dft", "energy_above_hull_meV_per_atom": 104, "magnetic_order": "none"}, "notes_on_the_results": {"notes": ["A reflectance is a flat surface's at normal incidence, and the colour is that of its mirror reflection in daylight. They and ε are means over polarisations. The film is free-standing, and the sunlight is AM1.5G. The sphere is far smaller than the wavelength, and a value for a range is a mean over photon energy. The dip is the lowest clear local minimum from 390 to 750 nm, and its place is only rough.", "The crystal is so anisotropic that the film is calculated from the whole tensor of ε, and not from its mean. The film's value is the daylight that passes through flat grains which are much wider than the wavelength, averaged over all their orientations, for unpolarised light that falls face on. A single crystal 10 nm thick would pass 16 to 27%, depending on its orientation. A film whose grains are far smaller than its thickness would pass 19%, by Bruggeman's effective medium. We haven't tested either model of the grains against a measured film, and grains of a size between them can give a value outside both.", "The free electrons' plasma energy is 8.33 eV (12.3 along a, 5.4 along b and 5.2 along c). The plasmon is given for light polarised along a, where the crystal conducts best. With the transitions between bands, the lowest plasmon lies at 12.75 eV, where that polarisation's ε₁ rises through zero and ε₂, with the free electrons' part, is 0.08.", "Up to 8 eV, the mean ε₂ of the transitions between bands has a local peak of 30 at 2.8 eV. For light polarised along a, the ε₂ of the transitions between bands is already over 1 at 0.3 eV, the lowest energy that is looked at, so no onset is given. But it falls under 1 higher up. Counting only energies below 5 eV, it stays there longest from 2.47 eV, and that stretch lasts up to 21 eV, as far as is looked. A clear window, in which it stays under 1 just above the plasmon, is looked for only where the plasmon lies under 5 eV.", "At 633 nm, by axis, ε is −53 + 4.1i along a, 5.2 + 12i along b and 7.0 + 13i along c. Depending on the polarisation, it reflects 98% along a, 40% along b and 41% along c, a contrast of 58 points.", "Between 0.5 and 5 eV, a small sphere of it in water absorbs with its most prominent peak at 1.68 eV, where its cross-section for each volume is 10 μm² per μm³ and ε is −0.76 + 11i for the polarisation that absorbs most. By 5 eV that cross-section has risen further, to 44. The sphere's plasmon needs ε₁ near −3.5 and a small ε₂.", "From 1.70 eV to 2.87 eV, ε₁ is negative for one polarisation and positive for another. But to count as hyperbolic it has to be larger in size than ε₂ in both, and no such range is 0.05 eV wide. Within that stretch it comes nearest at 2.24 eV, where ε is −40 + 2.7i along a, 12 + 15i along b and 12 + 16i along c."]}, "run_times": {"this_property": ["r²SCAN single point with independent-particle optics (8 atoms, 400 k-points, 200-point k-mesh for the optics, 102 bands, k·p interpolation between the k-points): 5.3 min on 4 vCPUs (Intel Xeon)."]}}